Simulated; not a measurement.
{"step": "Al(acac)Cl2* → Al(acac)Cl* + Cl*", "abbreviations": {"acac": "acetylacetonate, C5H7O2"}, "face": "IrAl(110)", "about": "Part of a network of reactions for the thermal atomic layer deposition of IrAl on itself. The slab was cut from the crystal at rev-vdW-DF2's lattice (a = 3.006 Å), and is 6.5 Å thick, with its lowest 50% of atoms held and Al and Ir outermost. In rev-vdW-DF2 it had the lowest surface energy, by only 1 to 3%, of 8 endings of 5 low-index faces that aren't polar, each in its smallest cell, at chemical potentials midway between those of the film's equilibria with its two neighbouring solids. In rev-vdW-DF2's tests of this slab with Cl, CO and an adatom, a finer k-mesh than the energies' moved an energy of adsorption by up to 0.04 eV (2.2%), a wider cell (where the site was the same) by 0.02 eV (1.0%), and more held layers by 0.08 eV (4.1%), where the percentages are of those energies' mean size.", "method": "Plane-wave PAW DFT in our DFT code. rev-vdW-DF2 made the structures and vibrations, from starts that learned potentials proposed, and r²SCAN+rVV10, optB88-vdW and RPBE are single points on those structures. optB88-vdW is close kin to rev-vdW-DF2, so their agreement shows little, and RPBE has no dispersion, so it binds large fragments too weakly. A star marks what is adsorbed. Each fragment is alone in its cell on a clean face, where a film that grows is crowded and rough. Energies are electronic, with no zero-point energy unless they say so. The slab is Al56Ir56, with its lowest 56 atoms held, in a cell of 1.79 nm² by 25 Å, with a dipole correction. Its k-mesh is 2×2 shifted for structures and 2×2 shifted for energies, which are extrapolated from a Gaussian smearing of 0.2 eV. Each energy had a search for lower electronic states. rev-vdW-DF2's also tested for a magnet, and the other methods have spin only where it found one. Wavenumbers are with the slab held still, so by the reduced mass the stretch of a bond to one of its atoms is too low, by up to about half where that atom is much the lighter. Reactants and products are each at their lowest found, and apart, from runs that aren't among those timed here. Free molecules and solids were relaxed in rev-vdW-DF2 too, in cells and meshes of their own, and each method has one cutoff for them and the slab. Atoms count as bonded within 1.22 times the sum of their covalent radii plus 0.1 Å, and hollows of different stacking aren't told apart.", "search": "The learned potential PET-MAD began 18 scans and 40 guesses with the bonds half made, and refined the lowest, which it also tried at 24 other places. Another learned potential climbed from 32 copies of the lowest tops. DFT tried 4 of the lowest paths, and a lower one may exist. Moves between sites and conformers are taken to be faster than the step. One calculator jumped between all these structures, which is the likely cause of any warning on its trajectory's energy.", "known_errors": ["Against 15 barriers of small molecules on Ru, Rh, Ir and NiAl, derived from measurements (three are those of functionals that match molecular beams, one of them RPBE), the mean absolute error was 0.41 eV (46% of the mean size) in rev-vdW-DF2, 0.50 (55%) in r²SCAN+rVV10, 0.35 (39%) in optB88-vdW and 0.16 (18%) in RPBE. On average rev-vdW-DF2 put the 7 from the gas 0.56 eV (77%) too low, the 5 splittings on the surface 0.29 eV (31%) too low and the 3 recombinations 0.28 eV (22%) too high. In rev-vdW-DF2, 29 differences between them of over 0.2 eV (0.87 on average) were 58% off, and 86% had the right sign. So rev-vdW-DF2 missed our pass mark (0.2 eV and 25%, with differences under 50% off and 85% right in sign). RPBE met it. Trends between faces are barely tested. No measured case had a halogen, a precursor or a large ligand, or was on Mo or a silicide.", "In all 26 whole reactions that were checked against tabulated enthalpies (of metal halides, carbonyls and RuO₄), all four methods put the way from the gaseous precursor to the film too far uphill, by a mean 1.6 to 1.9 eV a molecule (47% to 57% of the mean size). Their spread doesn't show this error, and how it's shared among the steps is unknown.", "A random 162 steps were searched again on PET-MAD alone, about three times as hard and from another seed. In rev-vdW-DF2 its top was over 0.1 eV lower (about 14% of a typical barrier) in 24, and that much higher in 11. Only 10 of the lower ones were converged saddles that lead to the products, and those were at most 0.5 eV lower.", "As a test of the program alone, VASP made r²SCAN+rVV10 single points on the same structures for 1099 steps of smaller fragments without spin. Its barriers differed from our DFT code's by a mean 0.004 eV (0.6% of their mean size), and by at most 0.03."], "outcome": "The top is a saddle that was converged on DFT's forces, with a negative curvature along its mode. DFT relaxations from its two sides gave the structures before and after it. Those could stop at 0.05 eV/Å, so either may be a shelf and no true minimum.", "top_above_the_reactants_eV": {"rev-vdW-DF2": 0.35, "r²SCAN+rVV10": 0.36, "optB88-vdW": 0.4, "RPBE": 0.37, "range": "0.05 eV, 14% of their mean size (0.05 eV without RPBE)"}, "top_above_the_free_molecule_eV": {"rev-vdW-DF2": -1.46, "r²SCAN+rVV10": -1.79, "optB88-vdW": -1.38, "RPBE": 0.9, "range": "2.69 eV, 195% of their mean size (0.41 eV without RPBE)", "signs": "differ, but only by RPBE's"}, "reaction_energy_eV": {"rev-vdW-DF2": -0.28, "r²SCAN+rVV10": -0.26, "optB88-vdW": -0.22, "RPBE": -0.33, "range": "0.11 eV, 40% of their mean size (0.06 eV without RPBE)", "signs": "agree"}, "rates": {"about": "By transition-state theory, at kT/h over the highest in free energy of the top and the two sides, with no tunnelling, diffusion or count of equivalent paths. Where two fragments meet, a constant is per site, and is to be multiplied by both coverages. The adsorbate's atoms vibrate harmonically on a rigid slab, with imaginary modes and those under 50 cm⁻¹ raised to that, which understates the entropy of what is loosely bound.", "°C": [200, 300, 400], "forward": {"rev-vdW-DF2_zero_point_change_to_the_top_eV": -0.02, "rev-vdW-DF2_prefactor_over_the_top_at_300_°C_per_s": "4.1e+12", "log10_rate_constant_per_s": {"rev-vdW-DF2": [9.0, 9.7, 10.1], "r²SCAN+rVV10": [8.9, 9.6, 10.0], "optB88-vdW": [8.5, 9.2, 9.7], "RPBE": [8.9, 9.5, 10.0], "range": [0.5, 0.5, 0.4], "range_without_RPBE": [0.5, 0.5, 0.4]}}, "backward": {"rev-vdW-DF2_zero_point_change_to_the_top_eV": 0.0, "rev-vdW-DF2_prefactor_over_the_top_at_300_°C_per_s": "1.3e+12", "log10_rate_constant_per_s": {"rev-vdW-DF2": [5.3, 6.5, 7.3], "r²SCAN+rVV10": [5.5, 6.6, 7.5], "optB88-vdW": [5.5, 6.6, 7.4], "RPBE": [4.7, 6.0, 6.9], "range": [0.8, 0.6, 0.6], "range_without_RPBE": [0.2, 0.1, 0.2]}}, "from_the_gas": {"about": "Of an ideal gas that is trapped at every collision, and then either leaves or takes this step, on 15 sites a nm².", "collisions_per_site_and_s_at_10_Pa": [5800.0, 5200.0, 4800.0], "log10_chance_per_collision": {"rev-vdW-DF2": [0.0, 0.0, 0.0], "r²SCAN+rVV10": [0.0, 0.0, 0.0], "optB88-vdW": [0.0, 0.0, 0.0], "RPBE": [-17.9, -16.2, -15.0], "range": [17.9, 16.2, 15.0], "range_without_RPBE": [0.0, 0.0, 0.0]}}}, "in_rev-vdW-DF2": {"apart": {"Al(acac)Cl2*": "Al to 1 Al; C to 1 Ir (×3); O to 1 Al (×2); Cl to 1 Ir", "Al(acac)Cl*": "Al to 2 Al and 1 Ir; C to 1 Ir (×3); O to 1 Al (×2)", "Cl*": "Cl to 2 Al and 1 Ir"}, "along_the_path": {"before": {"eV_against_the_top_on_the_structures_mesh": -0.36, "parting_Al1–Cl17_Å": 2.16, "bonded": "Al to 1 Al; C to 1 Ir (×3); O to 1 Al (×2); Cl to 1 Ir"}, "top": {"eV_against_the_top_on_the_structures_mesh": 0.0, "parting_Al1–Cl17_Å": 2.48, "bonded": "Al to 2 Al and 1 Ir; C to 1 Ir (×3); O to 1 Al (×2); Cl to 1 Al and 1 Ir"}, "after": {"eV_against_the_top_on_the_structures_mesh": -0.64, "parting_Al1–Cl17_Å": 4.31, "bonded": "Al to 2 Al and 1 Ir; C to 1 Ir (×3); O to 1 Al (×2); Cl to 1 Al and 1 Ir"}}, "at_the_top": {"bonds_to_the_slab_Å": {"Al1–Ir(s)": [2.64], "Al1–Al(s)": [2.81, 3.02], "C6–Ir(s)": [2.21], "O7–Al(s)": [1.96], "C8–Ir(s)": [2.22], "C10–Ir(s)": [2.2], "O15–Al(s)": [1.84], "Cl17–Al(s)": [2.57], "Cl17–Ir(s)": [2.58]}, "own_bonds_Å": {"C2–C6": 1.51, "Al1–O7": 1.83, "C6–O7": 1.43, "C6–C8": 1.44, "C8–C10": 1.5, "C10–C11": 1.52, "Al1–O15": 1.83, "C10–O15": 1.47, "Al1–Cl16": 2.13, "Al1–Cl17": 2.48}, "bader_charge_e": -1.11, "bader_charges_e": {"Al1": 2.4, "C2": 0.04, "C6": 0.35, "O7": -1.4, "C8": -0.09, "C10": 0.31, "C11": 0.04, "O15": -1.43, "Cl16": -0.8, "Cl17": -0.67}, "work_function_eV": {"clean": 5.18, "with_it": 5.12}, "d_band_centre_of_the_bonded_atoms_when_clean_eV": -1.7, "largest_move_of_a_slab_atom_Å": 0.32, "wavenumbers_cm-1": "46i 50 66 125 127 143 153 187 191 206 215 252 263 285 300 323 345 377 397 476 483 534 554 560 601 701 766 777 906 940 998 1010 1015 1040 1108 1153 1236 1352 1353 1386 1412 1418 1425 1426 2910 2923 2969 3002 3009 3021 3029", "structure_Å": "Al1 0.00 0.00 2.23; C2 3.55 -1.68 2.86; H3 4.29 -0.96 2.48; H4 3.28 -1.39 3.89; H5 4.00 -2.68 2.88; C6 2.29 -1.65 2.02; O7 1.79 -0.31 1.98; C8 1.47 -2.83 1.98; H9 1.94 -3.70 2.46; C10 -0.01 -2.98 1.84; C11 -0.68 -3.67 3.02; H12 -0.26 -4.68 3.15; H13 -0.50 -3.08 3.94; H14 -1.76 -3.76 2.86; O15 -0.59 -1.64 1.67; Cl16 -0.46 -0.01 4.31; Cl17 -0.44 2.43 2.11; Al(s) 2.19 0.29 0.16; Al(s) -0.47 -1.41 -0.15; Ir(s) -0.28 1.16 -0.13; Ir(s) 2.31 -2.46 -0.04; Ir(s) -0.21 -4.02 -0.08; Al(s) -0.31 3.84 -0.04"}}, "notes": ["Whatever has over nine atoms other than H is in a wider cell than the rest. Each energy is taken against its own cell's clean slab.", "In RPBE the reactant lies above the free molecule at this structure, so that method's rates here mean little.", "No barrier was sought between the gas and its adsorbed state."], "run_times": ["a search for a fragment's poses with the learned potential PET-MAD (129 atoms): 1,115 s on 16 vCPUs (Intel Xeon).", "a search for a step's saddles with the learned potential PET-MAD (129 atoms): 1,199 s on 16 vCPUs (AMD EPYC).", "rev-vdW-DF2 search for a saddle and its ends in our DFT code, with the learned potential PET-MAD choosing the steps, 2 runs (129 atoms): 1,299 to 2,214 s each on 16 vCPUs (AMD EPYC, Intel Xeon).", "rev-vdW-DF2 relaxation of a slab in our DFT code (112 atoms): 81 s on 16 vCPUs (AMD EPYC).", "rev-vdW-DF2 single point on a slab in our DFT code, with a search for lower electronic states, 3 runs (112 to 129 atoms): 57 to 629 s each on 16 vCPUs (AMD EPYC, Intel Xeon).", "r²SCAN+rVV10 single point on a slab in our DFT code, with a search for lower electronic states, 2 runs (112 to 129 atoms): 245 to 301 s each on 16 vCPUs (AMD EPYC, Intel Xeon).", "optB88-vdW single point on a slab in our DFT code, with a search for lower electronic states, 2 runs (112 to 129 atoms): 75 to 130 s each on 16 vCPUs (AMD EPYC, Intel Xeon).", "RPBE single point on a slab in our DFT code, with a search for lower electronic states, 2 runs (112 to 129 atoms): 45 to 50 s each on 16 vCPUs (AMD EPYC).", "searches for saddles and their ends with a learned potential, and not DFT (129 atoms): 9 s on one shared H100.", "rev-vdW-DF2 force constants of an adsorbate by finite differences in our DFT code, 3 runs (129 atoms): 956 to 2,930 s each on 16 vCPUs (AMD EPYC, Intel Xeon)."]}